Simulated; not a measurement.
{"formula": "WB", "space_group": "I4_1/amd", "property": "the elastic constants, and the bulk, shear and Young's moduli", "method": {"name": "small strains, starting from the crystal as relaxed in r²SCAN", "program": "VASP 6.6.1", "run_in": "r²SCAN", "as_run": ["VASP strained the relaxed crystal, in r²SCAN."], "in_general": "The cell is strained slightly along each independent direction, its atoms are relaxed, and the elastic constants are read from the stresses, in the ground state's own method and magnetic order. The moduli are Hill's means for a dense polycrystal at 0 K. They say how a perfect crystal gives at first, and nothing of when it yields or breaks. Our DFT code, VASP or ABINIT gives the forces and stresses, and our own scripts fit the constants to them. Outside our DFT code they also relax the atoms, and they correct VASP's stress for its cutoff."}, "notes": ["VASP strained the relaxed crystal, in r²SCAN."], "values": {"bulk_modulus_in_GPa": 364, "shear_modulus_in_GPa": 221, "Young's_modulus_in_GPa": 551}, "structure": {"origin_choice": 2, "cell": {"a": 3.129, "c": 16.878}, "sites": [["W", "8e", 0, 0.25, 0.072], ["B", "8e", 0, 0.25, 0.2187]], "relaxed_in": "r²SCAN", "starting_structure": "a measured one from the Crystallography Open Database"}, "notes_on_the_results": {"notes": ["Elastic constants in GPa (atoms relaxed under strains of about 2%, x along a and y in the plane of a and b): C₁₁ = 599, C₁₂ = 244, C₁₃ = 242, C₃₃ = 622, C₄₄ = 243, C₆₆ = 269.", "A polycrystal, by Hill's mean: bulk modulus 364 GPa, shear modulus 221 GPa, Young's modulus 551 GPa, Poisson's ratio 0.25."]}, "run_times": {"this_calculation": ["The learned potential PET-OMat, finite-difference Hessian to precondition DFT's relaxation, 4 runs (8 atoms): 11 s each on 4 vCPUs (AMD EPYC), summing to 44 s.", "VASP, r²SCAN relaxation in a fixed cell for the elastic constants, 4 runs (8 atoms, 22×22×22 k-mesh): from 17 min (2 steps) to 93 min (4 steps) on 32 vCPUs (AMD EPYC), summing to 3.4 h.", "Together these used 110 vCPU-hours."]}}